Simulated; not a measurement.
{"formula": "BaRhIrSi2", "space_group": "I-4m2", "property": "optical response and colour of a metal", "method": {"name": "r²SCAN", "program": "dft", "known_error": "In our tests on 21 metals, its reflectance near 633 nm missed the measured one by 4 percentage points in the median, but by 19 to 28 in copper, TiN and AuAl₂, and in an earlier test by 38 in VN."}, "notes": ["The spectrum is that of independent particles, without local fields or spin–orbit coupling. The free electrons' damping isn't calculated, but taken as 0.1 eV. The transitions between bands are smeared by 0.1 eV, and their lifetimes, which would smooth peaks and dips, are left out.", "A reflectance is a flat surface's at normal incidence, and the colour is that of its mirror reflection in daylight. They and ε are means over polarisations. The film is free-standing and has that mean ε, and the sunlight is AM1.5G. The sphere is far smaller than the wavelength, and a value for a range is a mean over photon energy. The dip is the lowest clear local minimum from 390 to 750 nm, and its place is only rough.", "The lowest plasmon is taken as the first energy at which ε₁ rises through zero with an ε₂ under 2, or under 5 if that zero is sharp. The strongest peak of energy loss can lie far higher. Over 8 eV ε₁ often grazes zero, so the plasmon can be many eV wide, and another zero could have counted. Its energy hasn't been tested against measurement."], "values": {"unscreened_plasma_energy_of_free_electrons_eV": 3.27, "least_unscreened_plasma_energy_over_polarisations_eV": 2.81, "polarisation_of_plasmon_and_onset": "along c", "lowest_plasmon_eV": 12.69, "interband_onset_eV": null, "reflectance_percent": {"450 nm": 41, "550 nm": 41, "633 nm": 51, "650 nm": 53}, "permittivity_at_633_nm": {"ε1": -0.95, "ε2": 13}, "dip_in_reflectance": {"wavelength_nm": 410, "reflectance_percent": 37}, "interband_ε2": {"0.5 eV": 22, "0.75 eV": 22, "1 eV": 18, "1.25 eV": 19, "1.5 eV": 22, "2 eV": 12, "3 eV": 9.7, "5 eV": 5.5}, "plasmonic_quality_−ε1/ε2_at_633_nm": 0.07, "colour_CIELAB": {"L*": 71, "a*": 7, "b*": 3, "C*": 8}, "sunlight_absorbed_by_an_opaque_piece_percent": 51, "daylight_through_a_10_nm_film_percent": 38, "width_of_hyperbolic_range_eV": 0.0, "absorption_of_a_small_sphere_in_water_um2_per_um3": {"400 to 700 nm": 19, "700 to 1350 nm": 5.9}, "mean_interband_ε2_from_800_to_2500_nm": 20}, "structure": {"cell": {"a": 4.111, "c": 12.182}, "sites": [["Ba", "2a", 0, 0, 0], ["Rh", "2c", 0, 0.5, 0.25], ["Ir", "2d", 0, 0.5, 0.75], ["Si", "4e", 0, 0, 0.3457]], "relaxed_in": "r²SCAN", "starting_structure": "a calculated one from the Alexandria database"}, "ground_state": {"method": "r²SCAN", "program": "dft", "energy_above_hull_meV_per_atom": 32, "magnetic_order": "none"}, "notes_on_the_results": {"notes": ["The free electrons' plasma energy is 3.27 eV (2.8 across c and 4.0 along c). The plasmon is given for light polarised along c, where the crystal conducts best. That polarisation's ε₁ first rises through zero at 1.16 eV, but with an ε₂ of 16 that is too damped to count as a plasmon. The lowest zero that is sharp, or has little loss, is the plasmon at 12.69 eV.", "Up to 8 eV, the mean ε₂ of the transitions between bands has local peaks of 23 at 0.6 eV and 23 at 1.6 eV. For light polarised along c, the ε₂ of the transitions between bands is already over 1 at 0.3 eV, the lowest energy that is looked at, so no onset is given. A clear window, in which it stays under 1 just above the plasmon, is looked for only where the plasmon lies under 5 eV.", "At 633 nm, by axis, ε is 1.7 + 15i across c and −6.3 + 8.9i along c. Depending on the polarisation, it reflects 46% across c and 59% along c, a contrast of 13 points.", "Between 0.5 and 5 eV, a small sphere of it in water absorbs with its most prominent peak at 2.24 eV, where its cross-section for each volume is 22 μm² per μm³ and ε is −1.8 + 5.6i for the polarisation that absorbs most. By 5 eV that cross-section has risen further, to 59. The sphere's plasmon needs ε₁ near −3.5 and a small ε₂.", "From 3.32 eV to 5.25 eV, ε₁ is negative for one polarisation and positive for another, and that is the widest of several such stretches. But to count as hyperbolic it has to be larger in size than ε₂ in both, and no such range is 0.05 eV wide. Within that stretch it comes nearest at 3.52 eV, where ε is −2.5 + 11i across c and 3.0 + 7.5i along c."]}, "run_times": {"this_property": ["r²SCAN single point with independent-particle optics (5 atoms, 576 k-points, 73 bands, k·p interpolation between the k-points): 51 s on 4 vCPUs (AMD EPYC)."]}}